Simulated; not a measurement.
{"formula": "ZrNb2Al2", "space_group": "P4/mbm", "property": "plasma frequency and Fermi velocity", "method": {"name": "r²SCAN", "program": "Our DFT code and BoltzTraP2 26.3.1", "known_error": "In our tests on 28 metals, its plasma frequencies missed the measured ones by 13% in the median and were mostly too high, most of all in the magnets Fe and FeSn, at 1.7 and 2.6 times the measured."}, "notes": ["BoltzTraP2 interpolated the bands from 130 irreducible k-points. The sums over the Fermi surface are at 300 K, without spin–orbit coupling. The plasma frequency is Drude's, unscreened. All electrons are taken to have one mean free path λ, which isn't calculated. Correlations that make electrons heavier are left out."], "values": {"plasma_frequency_eV": 4.06, "rms_fermi_velocity_1e5_m_per_s": 4.42, "resistivity_times_mean_free_path_1e-16_ohm_m2": 13.6, "lowest_plasma_frequency_eV": 2.77, "highest_plasma_frequency_eV": 5.84, "resistivity_times_mean_free_path_along_best_axis_1e-16_ohm_m2": 6.79, "resistivity_times_mean_free_path_along_worst_axis_1e-16_ohm_m2": 27.2}, "structure": {"cell": {"a": 7.236, "c": 3.457}, "sites": [["Zr", "2a", 0, 0, 0], ["Nb", "4h", 0.174, 0.674, 0.5], ["Al", "4g", 0.3772, 0.8772, 0]], "relaxed_in": "r²SCAN", "starting_structure": "a calculated one from the Alexandria database"}, "ground_state": {"method": "r²SCAN", "program": "our DFT code", "energy_above_hull_meV_per_atom": 63, "magnetic_order": "none"}, "repeats": [{"of": "a sum over the Fermi surface", "report": ["Fermi surface at 300 K, on the structure that our DFT code relaxed, by BoltzTraP2 on VASP's bands in r²SCAN without spin–orbit coupling.", "The plasma frequency is 2.78 eV in the ab plane and 5.84 along c, with a root mean square of 4.06. The root-mean-square velocity is 4.42 × 10⁵ m/s. On its own k-mesh and at 300 K, this sum has 0.59 states per eV and atom at the Fermi level.", "With one mean free path for all electrons, the resistivity times that path is 27.2 × 10⁻¹⁶ Ω m² in the ab plane and 6.79 along c, with a harmonic mean of 13.6.", "Each run chooses its own uniform k-mesh, which here has 1,176 points, so part of any difference from another run may be the mesh's."], "run_times": {"this_calculation": ["BoltzTraP2, band interpolation and Boltzmann transport, 2 runs (10 atoms, 10 bands): 3 s (54 irreducible k-points) and 3 s (130 irreducible k-points) on 4 vCPUs (AMD EPYC)."]}}], "notes_on_the_results": {"notes": ["The plasma frequency is 2.77 eV in the ab plane and 5.84 along c, with a root mean square of 4.06. On their own k-mesh, these sums have 0.59 states per eV and atom at the Fermi level.", "The resistivity times λ is 27.2 × 10⁻¹⁶ Ω m² in the ab plane and 6.79 along c, with a harmonic mean of 13.6."]}, "run_times": {"this_property": ["Our DFT code, r²SCAN single point with band energies (10 atoms, 252 k-points, bands at 54 k-points): 17 s on 4 vCPUs (AMD EPYC).", "Our DFT code, r²SCAN single point with band energies, 2 runs (10 atoms, 252 k-points): 7 s (bands at 130 k-points) and 11 s (bands at 320 k-points) on 16 vCPUs (AMD EPYC).", "BoltzTraP2, band interpolation and Boltzmann transport, 2 runs (10 atoms, 10 bands): 3 s (54 irreducible k-points) and 4 s (130 irreducible k-points) on 4 vCPUs (AMD EPYC).", "Together these used 6.4 vCPU-minutes."]}}